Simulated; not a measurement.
{"formula": "Bi2Ga4O9", "space_group": "Pbam", "property": "effective masses", "method": {"name": "r²SCAN without spin–orbit coupling or phonons, as the bare bands' conductivity masses, averaged over each edge's carriers at 300 K", "program": "The DFT code and BoltzTraP2 26.3.1"}, "notes": ["A carrier's mass is the harmonic mean over directions.", "The distance to the next band is the least at one k-point, among the states within 0.1 eV of the edge.", "Spin–orbit coupling on its heavy atoms can change the masses markedly.", "Coordinates of k are in the reciprocal axes of the conventional cell.", "The remaining notes are on the crystal's structure and ground state.", "With spin–orbit coupling a gap in r²SCAN is usually too narrow, so it needn't be nearer the real one than the gap without."], "caution": "Some of these results are doubtful; see the notes after them.", "structure": {"cell": {"a": 7.965, "b": 8.311, "c": 5.906}, "sites": [["Bi", "4g", 0.1748, 0.3297, 0], ["Ga", "4e", 0, 0, 0.2582], ["Ga", "4h", 0.1492, 0.6632, 0.5], ["O", "2d", 0, 0.5, 0.5], ["O", "4g", 0.1473, 0.0685, 0], ["O", "4h", 0.1321, 0.0927, 0.5], ["O", "8i", 0.1301, 0.7929, 0.2433]], "relaxed_in": "r²SCAN", "starting_structure": "a calculated one from the Materials Project"}, "values": {"electron_mass_mₑ": 0.66, "electron_masses_by_direction_mₑ": {"along a": 0.48, "along c": 0.56, "along b": 1.4}, "electron_density_of_states_mass_mₑ": 0.71, "effective_density_of_conduction_states_at_300_K_per_cm3": 1.5e+19, "conduction_bottom_at": "zone-boundary point k = (0, 0, 0.5)", "distance_to_the_next_conduction_band_eV": 0.71, "hole_mass_mₑ": 4.4, "hole_masses_by_direction_mₑ": {"along a": 2.6, "along b": 4.3, "along c": 13}, "hole_density_of_states_mass_mₑ": 9.2, "effective_density_of_valence_states_at_300_K_per_cm3": 7e+20, "valence_top_at": "near k = (0, 0.22, 0)", "distance_to_the_next_valence_band_eV": 0.0}, "ground_state": {"method": "r²SCAN", "program": "dft", "energy_above_hull_meV_per_atom": 0, "magnetic_order": "none"}, "notes_on_the_results": {"notes": ["The remaining notes are on the crystal's structure and ground state.", "The crystal's relaxation began in space group Pnma with 60 atoms in the primitive cell, and ended within 0.03 Å of the higher symmetry of space group Pbam.", "The ground state's band edges weren't searched for again with spin–orbit coupling, so its gap with that may be too wide.", "Without spin–orbit coupling, a wide gap in r²SCAN of an oxide of Bi is typically within about 10% of the measured edge of absorption."], "on_the_method": {"known_error": "We have no test on bands as narrow as its holes', whose masses depend strongly on the functional, and whose real carriers often hop as small polarons."}}, "run_times": {"this_property": ["r²SCAN single point with band energies, 5 runs (30 atoms, 24 k-points): from 12 s (bands at 36 k-points) to 44 s (bands at 320 k-points) on 16 vCPUs (AMD EPYC), summing to 2.7 min.", "r²SCAN single point with band energies (30 atoms, 24 k-points, bands at 1 k-point): 22 s on 4 vCPUs (AMD EPYC).", "BoltzTraP2, band interpolation and Boltzmann transport (30 atoms, 10 bands, 467 irreducible k-points): 5 s on 4 vCPUs (AMD EPYC).", "Together these used 45 vCPU-minutes."]}}